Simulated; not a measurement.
{"formula": "MgSO4", "space_group": "Pmn2_1", "property": "refractive index and optical absorption", "method": {"name": "r²SCAN by independent particles, moved to HSE06's gap, without excitons, local fields, phonons or spin–orbit coupling", "program": "dft", "known_error": "In our tests on 54 crystals with direct gaps over 1.2 eV, it missed the refractive index measured below the gap by 3% on average, while Abbe numbers were about a quarter too high, and absorption near the edge was often only half the measured."}, "notes": ["The onsets share the error of HSE06's gap. In our tests on 19 crystals other than halides to which it gave over 6 eV, HSE06 missed the measured gap, mostly an edge of absorption, by 0.65 eV on average, and was usually too narrow.", "The remaining notes are on the crystal's structure and ground state.", "The gap in r²SCAN is typically 20 to 30% too narrow, by our tests."], "structure": {"cell": {"a": 5.907, "b": 4.701, "c": 4.624}, "sites": [["Mg", "2a", 0, 0.0736, 0], ["S", "2a", 0, 0.6669, 0.4279], ["O", "2a", 0, 0.3723, 0.3324], ["O", "2a", 0, 0.6952, 0.7425], ["O", "4b", 0.1992, 0.8221, 0.3021]], "relaxed_in": "r²SCAN", "starting_structure": "a calculated one from the Open Quantum Materials Database"}, "values": {"refractive_index_at_long_wavelengths": 1.62, "electronic_permittivity": 2.62, "refractive_index_at_589_nm": 1.63, "refractive_index_at_589_nm_by_polarisation": {"along a": 1.61, "along b": 1.64, "along c": 1.64}, "birefringence_at_long_wavelengths": 0.03, "birefringence_at_589_nm": 0.031, "abbe_number": 91, "onset_of_direct_absorption_at_1_per_μm_eV": 9.16, "onset_above_band_gap_eV": 1.34, "onset_of_direct_absorption_at_10_per_μm_eV": 9.94, "direct_absorption_at_589_nm_per_μm": 0, "efficiency_of_an_ideal_solar_cell_0.5_μm_thick_by_direct_absorption_percent": 0.0}, "measured": ["Measured on MgSO4 (orthorhombic, Cmcm): refractive index 1.56 (at 589 nm, single value).", "Measured on MgSO4 (phase not stated): refractive index 1.56 (293 K).", "Measured on MgSO4 (phase not stated): refractive index 1.58 (powder, filler pigment).", "Measured on MgSO4 (rhombic): refractive index 1.56 (at 589 nm)."], "ground_state": {"method": "r²SCAN", "program": "dft", "energy_above_hull_meV_per_atom": 27, "magnetic_order": "none"}, "notes_on_the_results": {"notes": ["Every transition is moved up by 1.20 eV, which makes the least direct gap 8.03 eV, as in HSE06. The band gap in HSE06 is 7.82 eV, and without phonons nothing is absorbed between the two.", "The transition across r²SCAN's least direct gap, at Γ, is forbidden or nearly so: its Kane energy 2|p|²/m is under 0.01 eV. The first transition at that point whose mean Kane energy is 1 eV or more lies 1.15 eV higher.", "Direct absorption that is under 1 per μm, but can still matter in a thick piece, begins at the least direct gap of 8.03 eV.", "Some polarisation reaches 1 per μm at 8.97 eV, and at 9.42 eV all of them do, a spread of 0.45 eV. By axis, it is first reached at 9.06 eV along a, 8.97 eV along b and 9.42 eV along c.", "Up to 15 eV, the mean ε₂, smoothed by 0.1 eV, has peaks of 4.2 at 11.6 eV and 3.4 at 13.4 eV.", "The remaining notes are on the crystal's structure and ground state.", "The crystal lies 27 meV per atom above another structure of this formula, a measured one (COD 2300128) in space group Cmcm."]}, "run_times": {"this_property": ["HSE06 single point with band energies (12 atoms, 54 k-points, bands at 5 k-points): 16 s on 16 vCPUs (Intel Xeon).", "r²SCAN single point with independent-particle optics (12 atoms, 120 k-points, 60-point k-mesh for the optics, 75 bands, k·p interpolation between the k-points): 59 s on 4 vCPUs (Intel Xeon).", "r²SCAN single point with independent-particle optics (12 atoms, 120 k-points, 1 k-point for the optics, 24 empty bands): 26 s on 4 vCPUs (Intel Xeon).", "Together these used 9.9 vCPU-minutes."]}}